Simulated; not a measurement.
{"formula": "Hf3FeRu2", "space_group": "P4/mmm", "property": "altermagnetism and spin splitting", "method": {"name": "r²SCAN", "program": "dft", "known_error": "Its classing of a given order agreed with a second analysis for all 137 antiferromagnets in our tests, so it is as sure as the calculated order and structure."}, "notes": ["The values leave out spin–orbit coupling.", "The remaining notes are on the crystal's structure and ground state.", "r²SCAN puts the magnetic metals Cr, Fe and Co too low in energy beside many of their compounds, so one that has been made can seem unstable, most of all where that element is among its competing phases.", "r²SCAN can give a metal moments that are too large, or that the real one lacks, and can choose the wrong order."], "structure": {"cell": {"a": 3.208, "c": 9.575}, "sites": [["Hf", "1a", 0, 0, 0], ["Hf", "2g", 0, 0, 0.3393], ["Fe", "1d", 0.5, 0.5, 0.5], ["Ru", "2h", 0.5, 0.5, 0.1685]], "relaxed_in": "r²SCAN", "starting_structure": "a calculated one from the Alexandria database"}, "values": {"is_altermagnet": false, "largest_spin_moment_within_a_sphere_μB": 1.15}, "ground_state": {"method": "r²SCAN", "program": "dft", "energy_above_hull_meV_per_atom": 21, "magnetic_order": "antiferromagnetic"}, "notes_on_the_results": {"notes": ["In the calculated order, spins are parallel out to 9.07 Å, and opposed in all of the Fe–Fe pairs at 9.57 Å and in none at 9.62 Å. The real crystal's pattern can be another.", "It isn't an altermagnet, since a translation takes one spin's atoms to the other's, which makes the two spins' bands the same at every k-point. None of the orders that were searched is one."]}}